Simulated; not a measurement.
{"formula": "(NH4)2Fe(C2O4)Cl3·2H2O", "space_group": "P2_1/m", "property": "relaxed structure and formation energy", "method": {"name": "r²SCAN+U+rVV10 (U = 2.5 eV on Fe)", "program": "dft", "known_error": "On molecular and organic crystals with hydrogen in our tests, none with a Hubbard U, it put 14 formation energies 0.1 eV per atom below their measured enthalpies, and made volumes 5% too small, on average. Its competing phases and elements may have used any of our builds. Put on one zero, their energies agreed within 0.13 meV per atom in nine of ten, but about one magnetic run in fifty ended in another state."}, "notes": ["The hull is built from a list of measured and predicted phases of these elements, in the same method. Most of those were relaxed by a learned potential and then loosely by DFT, which in a few left the potential's cell as it was.", "The energies of the metals with a U, and of O₂, F₂ and Cl₂, each have a shift that is fitted to measured formation enthalpies.", "The formation energy leaves out zero-point energy, which matters with so much hydrogen, and in our tests those of compounds rich in N–H bonds lay 0.06 to 0.19 eV per atom below their measured enthalpies.", "A label such as N1 counts that element's sites, in the structure's order.", "In our tests on oxides, the gap in r²SCAN with a U missed measured ones by 0.5 eV on average, and was about as often too wide as too narrow.", "r²SCAN+U+rVV10 can choose the wrong magnetic order, or give one to a crystal that really has none."], "caution": "Some of these results are doubtful; see the notes after them.", "structure": {"cell": {"a": 8.801, "b": 7.416, "c": 9.122, "beta": 100.65}, "sites": [["N", "2e", 0.1567, 0.25, 0.4097], ["N", "2e", 0.5438, 0.25, 0.0734], ["H", "2e", 0.0662, 0.25, 0.4666], ["H", "2e", 0.2665, 0.25, 0.4789], ["H", "2e", 0.4655, 0.25, 0.6738], ["H", "2e", 0.5472, 0.25, 0.5381], ["H", "2e", 0.4491, 0.25, 0.1233], ["H", "2e", 0.5056, 0.25, 0.9606], ["H", "4f", 0.0654, 0.6407, 0.9009], ["H", "4f", -0.1517, 0.6382, 0.6569], ["H", "4f", 0.3919, 0.6351, 0.8934], ["Fe", "2e", 0.8802, 0.25, 0.8081], ["C", "4f", 0.1944, 0.1457, 0.8165], ["O", "2e", 0.4466, 0.25, 0.5663], ["O", "2e", 0.9439, 0.25, 0.0407], ["O", "4f", 0.062, 0.0718, 0.8133], ["O", "4f", 0.3183, 0.0679, 0.8213], ["Cl", "2e", 0.8355, 0.25, 0.5433], ["Cl", "4f", 0.2856, 0.5125, 0.1769]], "relaxed_in": "r²SCAN+U+rVV10 (U = 2.5 eV on Fe)", "before_relaxation": {"source": "a measured one from the Crystallography Open Database", "space_group": "P2_1/m", "cell": {"a": 9.003, "b": 7.527, "c": 9.031, "beta": 114.11}, "sites": [["N", "2e", 0.0181, 0.25, 0.422], ["N", "2e", 0.5674, 0.25, 0.0771], ["H", "2e", 0.039, 0.25, 0.532], ["H", "2e", 0.116, 0.25, 0.41], ["H", "2e", 0.302, 0.25, 0.606], ["H", "2e", 0.475, 0.25, 0.6203], ["H", "2e", 0.496, 0.25, 0.13], ["H", "2e", 0.501, 0.25, 0.966], ["H", "4f", 0.025, 0.661, 0.882], ["H", "4f", 0.046, 0.65, 0.631], ["H", "4f", 0.375, 0.642, 0.894], ["Fe", "2e", 0.8285, 0.25, 0.7852], ["C", "4f", 0.141, 0.1495, 0.8022], ["O", "2e", 0.3517, 0.25, 0.5307], ["O", "2e", 0.9316, 0.25, 0.0402], ["O", "4f", 0.0094, 0.0777, 0.7992], ["O", "4f", 0.26, 0.0687, 0.8052], ["Cl", "2e", 0.7118, 0.25, 0.5013], ["Cl", "4f", 0.3325, 0.5129, 0.2031]]}}, "values": {"formation_energy_eV_per_atom": -0.944, "energy_above_hull_meV_per_atom": 59, "band_gap_eV": 2.55, "gap_is_direct": true, "least_direct_gap_eV": 2.55, "density_g_per_cm3": 1.83, "volume_Å3_per_atom": 11.25, "magnetic_order": "antiferromagnetic", "kind_of_order_is_decided_in_this_method": true, "net_moment_μB_per_formula_unit": 0.0, "dimensions_of_bonding": 0, "is_polar": false, "nearest_neighbours_Å": {"H–O": 0.96, "N–H": 1.02, "C–O": 1.23, "Fe–O": 2.07, "H–Cl": 2.27, "Fe–Cl": 2.31}, "neighbours": {"N1 and N2": "4 H at 1.02 to 1.05 Å", "H1 and H8": "1 N at 1.02 to 1.03 Å, facing 1 Cl at 2.27 to 2.37 Å (N–H···Cl 142 to 168°)", "H2 and H9": "1 N at 1.04 to 1.05 Å, facing 1 O at 1.64 to 1.72 Å (N–H···O 168 to 172°)", "H3": "1 O at 0.96 Å, facing 2 O at 2.44 Å (O–H···O 123°)", "H4": "1 O at 0.97 Å, facing 1 Cl at 2.53 Å (O–H···Cl 164°)", "H5": "1 N at 1.02 Å, facing 2 Cl at 2.52 Å (N–H···Cl 129°)", "H6": "1 N at 1.02 Å, facing 2 O at 2.32 Å (N–H···O 128°)", "H7": "1 O at 0.98 Å, facing 1 O at 1.76 Å (O–H···O 171°)", "Fe": "3 O (2 at 2.07 and 1 at 2.09 Å) and 3 Cl (2 at 2.31 and 1 at 2.37 Å) [FeO₃Cl₃ octahedron, angles 79 to 99°]", "C": "2 O at 1.23 and 1.28 Å (127° apart) and 1 C at 1.55 Å", "O1": "2 H at 0.96 and 0.97 Å (106° apart)", "O2": "2 H at 0.98 Å (111° apart) and 1 Fe at 2.09 Å", "O3": "1 C at 1.28 Å and 1 Fe at 2.07 Å (C–O–Fe 115°)", "O4": "1 C at 1.23 Å", "Cl1": "1 H at 2.27 Å (bonded to another atom) and 1 Fe at 2.37 Å", "Cl2": "1 Fe at 2.31 Å"}, "lowest_mixture_of_other_formulas": [{"formula": "NH4Cl", "space_group": "P-43m", "share_of_atoms": 0.462, "formation_energy_eV_per_atom": -0.687, "structure_is_from": "the Materials Project"}, {"formula": "FeCl2·4H2O", "space_group": "P2_1/c", "share_of_atoms": 0.288, "formation_energy_eV_per_atom": -1.133, "structure_is_from": "the Materials Project"}, {"formula": "CO2", "space_group": "Pa-3", "share_of_atoms": 0.144, "formation_energy_eV_per_atom": -1.419, "structure_is_from": "the Materials Project"}, {"formula": "FeCO3", "space_group": "C2/c", "share_of_atoms": 0.096, "formation_energy_eV_per_atom": -1.604, "structure_is_from": "the Materials Project"}, {"formula": "C", "share_of_atoms": 0.01}], "energy_above_that_mixture_meV_per_atom": 59}, "measured": ["The calculation began from the structure of COD 7248214 (doi:10.1039/D3CE01267K).", "Measured: volume 10.74 Å³/atom (293 K, diffraction)."], "notes_on_the_results": {"notes": ["DFT reaches this structure both by itself and after a learned potential has taken the relaxation's first steps. No distortion of lower symmetry was looked for, except any that an order of spins or orbitals brings, so the crystal may be unstable against one.", "The crystal's relaxation moved far from the starting structure.", "The strongest bonds, judged by their lengths, form separate FeH₂C₂O₅Cl₃, NH₄ and H₂O groups, and the shortest contact between those is H–O at 1.64 Å. Between atoms other than H it is N–O at 2.68 Å.", "The formation energy is relative to N₂ molecules, H₂ molecules, Fe's fitted energy, graphite, O₂'s fitted energy and Cl₂'s fitted energy.", "Occupations of the d shells' natural orbitals, out of 1 for each spin, with U = 2.5 eV on Fe: Fe, majority 1.00 × 3, 0.99 × 2 and minority 0.29, 0.27, 0.10, 0.08 × 2.", "The band gap is direct, at Γ. The conduction bands are as low at the zone-boundary point k = (0.5, 0.5, −0.5), to within 0.01 eV. Here k is in the reciprocal axes of the conventional cell."]}, "run_times": {"relaxation_and_ground_state": ["The learned potential PET-OMat, first guess at the structure, which DFT may not use (52 atoms): 23 s on 4 vCPUs (Intel Xeon).", "r²SCAN+U+rVV10 single point, 21 runs: from 6 s (52 atoms, 3×3×3 k-mesh, light settings) to 42 s (52 atoms, 60 k-points, spin-polarised, light settings) on 16 vCPUs, summing to 8.8 min.", "r²SCAN+U+rVV10 relaxation, 8 runs (52 atoms, spin-polarised): from 19 s (3×3×3 k-mesh, 2 steps) to 3.4 min (3×3×3 k-mesh, 18 steps) on 16 vCPUs, summing to 8.9 min.", "r²SCAN+U+rVV10 single point with band energies, 2 runs (52 atoms, 72 k-points, spin-polarised): 51 s (bands at 37 k-points) and 2.5 min (bands at 68 k-points) on 16 vCPUs.", "Together these used 5.6 vCPU-hours."]}}